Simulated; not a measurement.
{"material": "amorphous SiO₂/largely crystalline HfO₂ with an oxide layer of 50% Cs and 50% Sc", "family": "dipole layers between amorphous silica and largely crystalline hafnia", "design": {"dopant": "Cs", "codopant": "Sc", "share": 50}, "added_cations_1e14_per_cm2": {"Cs": 3.63, "Sc": 3.63}, "method": "Learned potentials made this structure. NEP89 quenched the two films, and PET-MAD relaxed them, and then, with every mass set to 25 u, melted the middle of the stack at 5000 K, held it at 3200 K for 4.5 ps, cooled it to 1400 K in 9 ps and then to 100 K, and relaxed it. r²SCAN at 500 eV (PAW, Γ point, dipole correction) then relaxed it for up to 12 steps, towards 0.12 eV/Å. Atoms tagged 0 stayed where the potentials put them, and those tagged 2 moved as one body. The undoped stacks' and crystalline oxides' values were calculated beforehand in the DFT code, with the same PAW files. A threshold shift is the vacuum step of a blank, which is the same stack with a layer of HfO₂, less this stack's.", "check_against_measurements": "This method missed its check: for six elements, differences between mean shifts were 0.32 V off, where 0.25 was allowed and predicting no change gives 0.44. That supports a large change's direction, and not its size. The other quantities are unchecked. No measured shift was compared for Cs. Measured with Sc alone, in other stacks: −0.05 V for a whole film of its oxide, with fixed charge taken out (Adachi et al., ECS Transactions 11(4), 157, 2007).", "limits": "There is no silicon channel, gate metal or fixed charge, and the layer was put at the interface by hand. The potentials have no explicit long-range electrostatics. PET-MAD's energies favour large dipoles more than r²SCAN's do, so it probably exaggerates differences between layers. The slab's free faces can set its gap. The melt's height is fixed by an assumed volume for each oxide, which the added thickness mostly repeats.", "note": "This is one small glass. Its step scatters from glass to glass by 0.6 to 1.2 V, depending on the layer, so only the mean of many is a prediction. A state's shares are as the DFT code divides it among the atoms, and another division would give other shares.", "zero_of_the_shifts": "The blank only adds HfO₂ to HfO₂, which should shift nothing, yet its vacuum step lies 0.26 ± 0.05 V from that of the stack with no layer, for an unknown cause. So the zero of these shifts is unsure by about that much, and those from the blank were mostly more negative than the measured ones.", "threshold_shift_of_all_cells_V": {"mean": -1.004, "standard_error": 0.094, "cells": 127, "mean_from_the_stack_with_no_layer": -0.738}, "r2SCAN": {"vacuum_step_hafnia_less_silica_eV": 0.483, "slab_gap_eV": 3.834, "highest_filled_state_shares": {"O": 0.95, "Si": 0.0, "Hf": 0.05, "Cs": 0.0, "Sc": 0.0}, "lowest_empty_state_shares": {"O": 0.7, "Si": 0.25, "Hf": 0.0, "Cs": 0.04, "Sc": 0.01}, "threshold_shift_V": -2.389, "largest_force_left_eV_per_angstrom": 0.095, "dopants": {"Cs": {"effective_coordination_number": 7.73, "oxygen_bond_angstrom": 3.266, "share_of_its_oxygens_on_Si": 0.49, "share_of_its_oxygens_on_Hf": 0.54}, "Sc": {"effective_coordination_number": 4.93, "oxygen_bond_angstrom": 2.082, "share_of_its_oxygens_on_Si": 0.53, "share_of_its_oxygens_on_Hf": 0.6}}, "Si_O_Si_bridges": 44, "oxygens_on_one_Si": 8, "O_O_bonds": 0}, "structure_from_the_learned_potentials": {"cell_angstrom": [10.5, 10.5, 30.0], "elements": "O O O O O Si O Si O O O O Si O Si O Si O Si O O O O Si O Si Si Si O Si O O O Si O Si Si O Si Si O O Si O O Si O Si O O O O O O O Si Si O O O O Si O O O O O O Si O O Si O Hf O O O O Hf Hf O O Hf O O Hf O O Hf O Hf O O O O O Hf O Hf O O O O O O O Hf O O O Hf Hf Hf O O Hf O Hf Hf O O O Hf Hf Hf O O O O O O Hf Hf Hf O O Hf O O O O O O Hf O O Cs O Sc Cs O O O Sc Cs Cs O O Sc Sc", "tags": "0001011101010110011000000001011011100000001011011100110001011111101111011222212112112211212122221211222212212112211212122211112221121112111112121111111111111111", "positions_angstrom": [[1.98, 3.914, 8.112], [7.871, 2.614, 8.23], [5.545, 5.747, 6.734], [5.544, 8.528, 10.712], [4.013, 0.08, 6.154], [0.614, 1.561, 14.8], [1.684, 1.209, 13.549], [0.888, 4.692, 11.873], [9.98, 6.447, 5.352], [6.374, 3.144, 11.331], [4.756, 4.007, 8.502], [1.481, 0.753, 10.832], [0.583, 4.335, 8.842], [6.287, 0.708, 11.979], [4.198, 8.688, 11.637], [0.914, 9.46, 9.092], [7.845, 2.907, 6.615], [1.396, 3.152, 11.82], [2.164, 10.318, 9.701], [8.814, 4.104, 6.094], [8.344, 1.584, 5.78], [6.611, 7.559, 8.411], [1.002, 4.284, 5.699], [5.262, 9.753, 6.77], [1.362, 9.98, 6.578], [8.335, 0.04, 6.302], [10.143, 5.045, 6.193], [7.368, 1.918, 11.8], [5.351, 8.254, 6.147], [5.085, 3.573, 14.511], [1.541, 2.057, 16.092], [2.798, 0.661, 8.406], [10.075, 4.995, 12.675], [4.812, 0.916, 12.604], [10.484, 0.178, 15.376], [9.176, 7.733, 5.991], [5.084, 4.227, 6.932], [10.095, 8.07, 7.288], [2.203, 3.553, 6.524], [0.196, 9.522, 7.643], [6.27, 3.27, 6.364], [4.989, 9.603, 8.357], [2.024, 1.712, 12.016], [9.394, 0.018, 7.557], [8.406, 1.595, 10.563], [4.741, 5.289, 9.576], [2.123, 1.965, 6.219], [3.66, 5.59, 12.34], [8.139, 2.276, 13.127], [6.224, 5.526, 10.186], [6.756, 10.362, 6.641], [8.835, 9.25, 5.373], [3.956, 7.229, 12.334], [4.338, 9.844, 12.773], [10.26, 2.956, 9.015], [2.582, 0.539, 6.806], [6.294, 7.138, 6.864], [3.102, 9.23, 10.519], [7.734, 7.048, 6.183], [4.482, 4.671, 13.418], [8.444, 4.244, 10.271], [7.112, 4.599, 11.19], [7.458, 5.261, 12.573], [4.296, 6.825, 9.06], [10.293, 2.918, 14.585], [10.331, 5.324, 7.795], [3.815, 4.949, 10.852], [0.793, 5.108, 10.261], [8.747, 2.817, 9.547], [3.64, 1.664, 11.776], [3.7, 4.014, 6.116], [5.284, 8.168, 9.154], [9.645, 4.389, 18.557], [1.814, 7.403, 23.12], [5.311, 0.72, 24.648], [0.063, 1.034, 22.821], [5.31, 3.527, 24.585], [1.894, 2.4, 21.06], [8.814, 2.153, 23.115], [8.836, 6.16, 19.539], [4.751, 1.089, 17.147], [1.811, 0.72, 24.643], [3.44, 3.892, 20.6], [0.132, 7.119, 19.001], [5.315, 8.78, 24.594], [5.314, 7.404, 23.124], [9.927, 9.837, 18.871], [6.803, 3.195, 18.447], [3.564, 10.069, 24.219], [4.084, 3.328, 15.75], [0.065, 10.071, 24.217], [3.575, 9.789, 15.649], [3.563, 1.035, 22.827], [8.814, 5.968, 24.645], [5.309, 5.967, 24.647], [7.067, 8.812, 22.642], [3.46, 8.657, 20.54], [0.063, 6.287, 22.825], [0.107, 0.61, 17.507], [1.48, 5.139, 17.209], [1.812, 5.967, 24.641], [3.563, 6.287, 22.825], [1.81, 3.528, 24.58], [7.063, 6.288, 22.832], [3.465, 2.75, 18.969], [3.557, 3.557, 22.63], [0.061, 4.816, 24.21], [5.302, 2.855, 20.962], [0.063, 8.808, 22.639], [5.646, 8.415, 17.846], [10.441, 3.378, 20.375], [3.559, 4.817, 24.211], [5.312, 2.153, 23.118], [8.93, 7.692, 20.909], [9.054, 4.814, 15.82], [7.065, 10.07, 24.223], [8.988, 4.745, 20.918], [1.812, 2.152, 23.112], [4.094, 9.588, 17.548], [1.816, 8.778, 24.589], [8.812, 3.529, 24.584], [0.058, 3.558, 22.627], [2.411, 1.05, 19.547], [0.147, 8.679, 20.376], [1.932, 6.147, 18.828], [1.828, 7.466, 20.948], [7.061, 3.561, 22.632], [7.063, 1.038, 22.834], [8.815, 8.78, 24.597], [1.521, 4.744, 20.229], [5.139, 7.643, 20.768], [7.061, 4.818, 24.216], [7.162, 3.589, 20.474], [5.588, 6.613, 18.802], [0.658, 2.017, 18.908], [8.818, 0.721, 24.644], [10.487, 3.762, 16.738], [2.095, 0.06, 17.804], [4.108, 10.318, 19.573], [3.099, 7.907, 18.56], [9.373, 2.08, 17.044], [3.572, 8.811, 22.638], [8.751, 2.248, 20.908], [8.814, 7.406, 23.125], [6.764, 5.516, 20.086], [7.633, 6.455, 17.963], [1.45, 7.726, 14.959], [5.426, 5.177, 17.367], [3.445, 1.258, 15.662], [8.989, 7.453, 10.597], [2.072, 5.55, 12.63], [4.909, 1.864, 13.962], [3.874, 5.5, 19.504], [4.906, 3.149, 17.668], [7.124, 10.222, 19.99], [7.394, 0.462, 15.477], [6.588, 3.84, 15.025], [1.712, 10.025, 20.653], [8.657, 4.116, 13.875], [7.374, 4.681, 17.022]]}, "structure_after_r2SCAN": {"cell_angstrom": [10.5, 10.5, 30.0], "elements": "O O O O O Si O Si O O O O Si O Si O Si O Si O O O O Si O Si Si Si O Si O O O Si O Si Si O Si Si O O Si O O Si O Si O O O O O O O Si Si O O O O Si O O O O O O Si O O Si O Hf O O O O Hf Hf O O Hf O O Hf O O Hf O Hf O O O O O Hf O Hf O O O O O O O Hf O O O Hf Hf Hf O O Hf O Hf Hf O O O Hf Hf Hf O O O O O O Hf Hf Hf O O Hf O O O O O O Hf O O Cs O Sc Cs O O O Sc Cs Cs O O Sc Sc", "tags": "0001011101010110011000000001011011100000001011011100110001011111101111011222212112112211212122221211222212212112211212122211112221121112111112121111111111111111", "positions_angstrom": [[1.98, 3.914, 8.112], [7.871, 2.614, 8.23], [5.545, 5.747, 6.734], [5.521, 8.526, 10.703], [4.013, 0.08, 6.154], [0.543, 1.736, 14.652], [1.7, 1.336, 13.486], [0.85, 4.748, 11.828], [9.98, 6.447, 5.352], [6.348, 3.184, 11.225], [4.756, 4.007, 8.502], [1.437, 0.773, 10.809], [0.583, 4.335, 8.842], [6.236, 0.75, 11.878], [4.176, 8.73, 11.621], [0.914, 9.46, 9.092], [7.845, 2.907, 6.615], [1.348, 3.206, 11.719], [2.148, 10.337, 9.7], [8.814, 4.104, 6.094], [8.344, 1.584, 5.78], [6.611, 7.559, 8.411], [1.002, 4.284, 5.699], [5.262, 9.753, 6.77], [1.362, 9.98, 6.578], [8.335, 0.04, 6.302], [10.143, 5.045, 6.193], [7.315, 1.962, 11.754], [5.351, 8.254, 6.147], [5.048, 3.632, 14.413], [1.42, 2.283, 15.951], [2.798, 0.661, 8.406], [10.004, 5.105, 12.543], [4.773, 0.979, 12.526], [10.41, 0.354, 15.216], [9.176, 7.733, 5.991], [5.084, 4.227, 6.932], [10.095, 8.07, 7.288], [2.203, 3.553, 6.524], [0.196, 9.522, 7.643], [6.27, 3.27, 6.364], [4.989, 9.603, 8.357], [2.011, 1.786, 11.94], [9.394, 0.018, 7.557], [8.408, 1.643, 10.566], [4.702, 5.32, 9.539], [2.123, 1.965, 6.219], [3.613, 5.648, 12.295], [8.032, 2.332, 13.098], [6.19, 5.568, 10.116], [6.756, 10.362, 6.641], [8.835, 9.25, 5.373], [3.904, 7.28, 12.308], [4.312, 9.91, 12.721], [10.26, 2.956, 9.015], [2.582, 0.539, 6.806], [6.294, 7.138, 6.864], [3.081, 9.251, 10.497], [7.734, 7.048, 6.183], [4.479, 4.733, 13.316], [8.42, 4.291, 10.206], [7.076, 4.64, 11.108], [7.392, 5.324, 12.481], [4.27, 6.851, 9.0], [10.264, 3.085, 14.342], [10.331, 5.324, 7.795], [3.761, 5.013, 10.802], [0.799, 5.164, 10.214], [8.745, 2.845, 9.542], [3.618, 1.717, 11.66], [3.7, 4.014, 6.116], [5.279, 8.168, 9.148], [9.568, 4.596, 18.353], [1.738, 7.636, 22.909], [5.235, 0.952, 24.437], [-0.013, 1.266, 22.61], [5.234, 3.76, 24.375], [1.827, 2.611, 20.84], [8.738, 2.385, 22.904], [8.772, 6.384, 19.339], [4.708, 1.224, 16.972], [1.735, 0.953, 24.432], [3.367, 4.098, 20.391], [0.058, 7.352, 18.792], [5.239, 9.013, 24.383], [5.239, 7.637, 22.913], [9.836, 10.065, 18.686], [6.77, 3.353, 18.281], [3.488, 10.301, 24.008], [3.994, 3.433, 15.605], [-0.011, 10.303, 24.006], [3.492, 9.93, 15.472], [3.487, 1.267, 22.617], [8.738, 6.2, 24.434], [5.233, 6.199, 24.436], [6.992, 9.045, 22.432], [3.382, 8.87, 20.347], [-0.013, 6.519, 22.614], [0.014, 0.836, 17.337], [1.406, 5.376, 17.026], [1.736, 6.199, 24.43], [3.487, 6.52, 22.614], [1.734, 3.76, 24.369], [6.987, 6.52, 22.621], [3.411, 2.948, 18.766], [3.481, 3.789, 22.419], [-0.015, 5.049, 23.999], [5.228, 3.07, 20.749], [-0.013, 9.04, 22.428], [5.582, 8.581, 17.611], [10.372, 3.596, 20.185], [3.484, 5.05, 24.0], [5.236, 2.385, 22.908], [8.847, 7.92, 20.695], [9.016, 4.992, 15.64], [6.989, 10.303, 24.012], [8.927, 4.97, 20.714], [1.736, 2.384, 22.901], [4.025, 9.734, 17.363], [1.741, 9.011, 24.378], [8.736, 3.761, 24.373], [-0.018, 3.791, 22.416], [2.344, 1.26, 19.335], [0.067, 8.901, 20.184], [1.854, 6.367, 18.662], [1.747, 7.681, 20.732], [6.986, 3.794, 22.422], [6.988, 1.27, 22.623], [8.739, 9.012, 24.386], [1.448, 4.957, 20.033], [5.062, 7.856, 20.53], [6.986, 5.05, 24.005], [7.102, 3.796, 20.29], [5.526, 6.788, 18.596], [0.59, 2.262, 18.682], [8.742, 0.954, 24.434], [10.442, 3.956, 16.588], [2.027, 0.305, 17.562], [4.026, 10.518, 19.368], [2.993, 8.126, 18.352], [9.276, 2.292, 16.822], [3.496, 9.043, 22.427], [8.688, 2.462, 20.696], [8.739, 7.639, 22.914], [6.71, 5.712, 19.865], [7.576, 6.664, 17.755], [1.284, 7.847, 15.013], [5.387, 5.318, 17.197], [3.307, 1.395, 15.573], [9.046, 7.416, 10.647], [2.032, 5.582, 12.605], [4.882, 1.951, 13.851], [3.796, 5.712, 19.297], [4.895, 3.28, 17.5], [7.026, 10.434, 19.805], [7.296, 0.456, 15.437], [6.538, 3.903, 14.948], [1.636, 10.24, 20.432], [8.591, 4.203, 13.791], [7.345, 4.845, 16.882]]}, "run_times": ["melt and quench of 2 cells with the learned potential PET-MAD, 64 runs (160 atoms): 2,066 to 4,854 s each on 4 vCPUs (AMD EPYC, Intel Xeon).", "r²SCAN relaxation, 127 runs (160 atoms): 124 to 1,353 s each on 16 vCPUs (AMD EPYC, Intel Xeon).", "HSE06 single point, 4 runs (160 atoms): 469 to 1,361 s each on 16 vCPUs (AMD EPYC, Intel Xeon)."]}